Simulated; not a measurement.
{"formula": "Sc4Co2Sn5", "space_group": "P2/m", "property": "orbital make-up of the electronic states", "method": {"name": "r²SCAN, with Löwdin's projections of the states", "program": "our DFT code", "known_error": "In our tests on 61 crystals, our DFT code and VASP agreed within 0.05 eV on a centre and 1 point on a share nine times in ten, but another choice of orbitals often changes a share by 10 to 60% of itself, and typically moves a centre by 0.1 eV, or by 0.3 for an early metal's d and 0.7 for a metal's p."}, "notes": ["Our DFT code projects the states on free atoms' orbitals, made orthogonal by Löwdin's method, and our own script averages over energy, so counts and shares are approximate.", "A shell's centre is the mean energy of the middle 80% of its filled states, over all its element's atoms, and its marks are the means around their 10% and 90% points. Its count includes its share of the bonds, so a formally empty shell has one too.", "Energies are from the Fermi level, and states are counted down to −12 eV, or −17 for Sc 3d, Sn 5s and Sn 5p. A shell may have gaps between its marks, so its centre is a mean and needn't be a level. Weight in a distant band can pull a mark far out, and the centre too.", "Densities of states are of both spins, and are converged to about 5%, except beside narrow peaks and in dips. Those at the Fermi level are averaged over about 0.1 eV, so beside a steep edge they take in its tail.", "The rest of the states lies in shells that aren't named, such as most elements' outer s, or in no orbital, as between the atoms. Most metals' empty p shells aren't projected on, so their neighbours' counts and shares take in part of that weight.", "The d shell of Sc is wide enough to take in part of the neighbours' states, so its weight in the filled states and at the Fermi level can be too high.", "These states are calculated without spin–orbit coupling, which would split Sn 5p.", "The remaining notes are on the crystal's structure and ground state.", "r²SCAN puts the magnetic metals Cr, Fe and Co too low in energy beside many of their compounds, so one that has been made can seem unstable, most of all where that element is among its competing phases.", "r²SCAN can give a metal moments that are too large, or that the real one lacks, and can choose the wrong order."], "caution": "The crystal's structure or ground state is in some doubt; see the notes after the results.", "structure": {"cell": {"a": 7.454, "b": 3.318, "c": 9.149, "beta": 92.94}, "sites": [["Sc", "2m", 0.2993, 0, 0.1522], ["Sc", "2m", 0.3003, 0, 0.5669], ["Co", "2n", 0.4194, 0.5, 0.3632], ["Sn", "1b", 0, 0.5, 0], ["Sn", "2n", 0.0498, 0.5, 0.339], ["Sn", "2n", 0.364, 0.5, 0.8581]], "relaxed_in": "r²SCAN", "starting_structure": "a calculated one from the Alexandria database"}, "values": {"filled_shells": {"Sc 3d": {"electrons_per_atom": 2.0, "centre_eV": -1.96, "lower_mark_eV": -5.3, "upper_mark_eV": -0.4}, "Co 3d": {"electrons_per_atom": 7.9, "centre_eV": -1.81, "lower_mark_eV": -3.0, "upper_mark_eV": -0.8}, "Sn 5s": {"electrons_per_atom": 1.5, "centre_eV": -7.64, "lower_mark_eV": -10.0, "upper_mark_eV": -2.9}, "Sn 5p": {"electrons_per_atom": 2.8, "centre_eV": -3.18, "lower_mark_eV": -7.1, "upper_mark_eV": -0.9}}, "states_at_the_fermi_level_per_eV_per_atom": 0.4, "mean_states_per_eV_per_atom_in_ranges_from_the_fermi_level": {"−1.5 to 0 eV": 0.82, "−0.3 to 0 eV": 0.43, "0 to 0.3 eV": 0.43, "0 to 1.5 eV": 0.58}, "shares_at_the_fermi_level_percent": {"Sc 3d": 39, "Sn 5p": 28, "Co 3d": 18, "Sn 5s": 5, "the rest": 9}, "states_at_the_fermi_level_per_eV_per_atom_of_its_element": {"Sc 3d": 0.42, "Co 3d": 0.39, "Sn 5s": 0.042, "Sn 5p": 0.25}}, "ground_state": {"method": "r²SCAN", "program": "our DFT code", "energy_above_hull_meV_per_atom": 68, "magnetic_order": "antiferromagnetic", "kind_of_order_is_decided_in_this_method": false}, "notes_on_the_results": {"notes": ["Within 1.5 eV of the Fermi level the density of states, per eV and atom and averaged over about 0.1 eV, is highest (1.35) at −1.20 eV. Within 1.5 eV of the Fermi level it is lowest (0.40) at the Fermi level.", "The remaining notes are on the crystal's structure and ground state.", "The magnetic order is undecided, since the lowest states are too close to rank with confidence."]}, "run_times": {"this_property": ["Our DFT code, r²SCAN single point with density of states (22 atoms, 165 k-points, 720-point k-mesh for the density of states, spin-polarised): 13 min on 16 vCPUs (AMD EPYC)."]}}